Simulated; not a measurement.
{"formula": "At3Cl2", "space_group": "P1", "property": "electric field gradients and quadrupole couplings", "method": {"name": "r²SCAN+rVV10", "program": "dft", "known_error": "In our tests on 74 crystals, 83 quadrupole couplings of various elements lay typically 10% from the measured ones, and within 25% four times in five, though small ones can be far off."}, "notes": ["The gradients are for atoms at rest. Vzz is the tensor's principal value of largest size. A coupling is the size of eQVzz/h, for the isotope's tabulated quadrupole moment Q (Stone, IAEA, INDC(NDS)-0833, 2021). A site's number counts its element's sites in the structure's order.", "Spin–orbit coupling is left out, which can move the gradients at and beside At. In our tests it moved some heavy elements' by next to nothing, and Bi's in Bi₂Se₃ by over half.", "The remaining notes are on the crystal's structure and ground state.", "Nearly all the compounds of At from which the hull is built are copies of like elements' compounds, so a missing competing phase is likelier than usual.", "Spin–orbit coupling, left out unless a result names it, is strong in At. In our r²SCAN tests it raised four astatides' formation energies by 0.2 eV per At atom, lowered KAtF₄'s by as much, and narrowed the astatides' gaps by up to 0.9 eV.", "The ground state's two gaps alone don't show whether spin–orbit coupling has inverted the bands.", "With spin–orbit coupling a gap in r²SCAN+rVV10 is usually too narrow, unless the bands are inverted, so it needn't be nearer the real one than the gap without."], "caution": "The crystal's structure or ground state is in some doubt; see the notes after the results.", "values": {"sites": {"At1": {"Vzz_1e21_V_per_m2": 414, "asymmetry": 0.04}, "At2": {"Vzz_1e21_V_per_m2": 323, "asymmetry": 0.62}, "At3": {"Vzz_1e21_V_per_m2": 422, "asymmetry": 0.02}, "At4": {"Vzz_1e21_V_per_m2": 312, "asymmetry": 0.02}, "At5": {"Vzz_1e21_V_per_m2": 353, "asymmetry": 0.05}, "At6": {"Vzz_1e21_V_per_m2": -190, "asymmetry": 0.42}, "Cl1": {"Vzz_1e21_V_per_m2": -19.3, "asymmetry": 0.62, "Vzz_axis": "at 90° to its shortest bond (to At)", "isotope": "35Cl", "quadrupole_coupling_size_MHz": 38.1, "highest_NQR_line_MHz": 20.2}, "Cl2": {"Vzz_1e21_V_per_m2": 27.9, "asymmetry": 0.14, "Vzz_axis": "towards a neighbouring At", "isotope": "35Cl", "quadrupole_coupling_size_MHz": 55.1, "highest_NQR_line_MHz": 27.6}, "Cl3": {"Vzz_1e21_V_per_m2": -18.4, "asymmetry": 0.73, "Vzz_axis": "at 90° to its shortest bond (to At)", "isotope": "35Cl", "quadrupole_coupling_size_MHz": 36.3, "highest_NQR_line_MHz": 19.7}, "Cl4": {"Vzz_1e21_V_per_m2": -17.4, "asymmetry": 0.43, "Vzz_axis": "at 90° to its shortest bond (to At)", "isotope": "35Cl", "quadrupole_coupling_size_MHz": 34.5, "highest_NQR_line_MHz": 17.8}}}, "structure": {"cell": {"a": 4.346, "b": 10.603, "c": 9.7, "alpha": 70.9, "beta": 81.85, "gamma": 81.56}, "sites": [["At", "1a", 0, 0, 0], ["At", "1a", 0.1611, 0.1016, 0.5783], ["At", "1a", 0.3476, 0.357, -0.0088], ["At", "1a", 0.5236, 0.8652, 0.4697], ["At", "1a", 0.6915, 0.6168, 0.1307], ["At", "1a", 0.8549, 0.6108, 0.418], ["Cl", "1a", 0.1113, 0.1333, 0.1694], ["Cl", "1a", 0.3779, 0.3062, 0.3955], ["Cl", "1a", 0.5597, 0.5899, -0.1367], ["Cl", "1a", 0.9099, 0.8916, 0.8]], "relaxed_in": "r²SCAN+rVV10", "starting_structure": "a guess, made by putting other elements into another crystal's structure, with its cell estimated from like compounds, by learned potentials and a fit to DFT's volumes"}, "ground_state": {"method": "r²SCAN+rVV10", "program": "dft", "energy_above_hull_meV_per_atom": 48, "magnetic_order": "none"}, "notes_on_the_results": {"notes": ["By Löwdin's projections, Cl1's p orbital along the axis of Vzz holds 1.99 electrons, and the two across it 1.67 each on average; Cl2's p orbital along the axis of Vzz holds 1.47 electrons, and the two across it 1.97 each on average; Cl3's p orbital along the axis of Vzz holds 1.99 electrons, and the two across it 1.68 each on average. These counts move charge from anions to cations, so they compare only between sites with like neighbours, and to about 0.03 electron. In our tests such counts followed large changes of a gradient, but not always those of about 10%.", "We haven't compared a gradient at At1, At2, At3, At4, At5 and At6 with measurement, so the known error doesn't cover it.", "The remaining notes are on the crystal's structure and ground state.", "The crystal's relaxation moved far from the starting structure.", "The crystal's relaxation began from a learned potential's guess, far from the starting structure, from which it couldn't be completed.", "At its size, the gap in r²SCAN+rVV10 is typically 20 to 40% too narrow, by our tests, and can be under half the real one."]}, "run_times": {"this_property": ["r²SCAN+rVV10 single point with electric field gradients (10 atoms, 96 k-points): 36 s on 16 vCPUs (Intel Xeon).", "r²SCAN+rVV10 single point (10 atoms, 96 k-points): 46 s on 16 vCPUs (Intel Xeon).", "Together these used 22 vCPU-minutes."]}}